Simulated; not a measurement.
{"formula": "Ca2NiB10", "space_group": "Pbam", "property": "orbital make-up of the electronic states", "method": {"name": "r²SCAN, with Löwdin's projections of the states", "program": "our DFT code", "known_error": "In our tests on 61 crystals, our DFT code and VASP agreed within 0.05 eV on a centre and 1 point on a share nine times in ten, but another choice of orbitals often changes a share by 10 to 60% of itself, and typically moves a centre by 0.1 eV, or by 0.3 for an early metal's d and 0.7 for a metal's p."}, "notes": ["Our DFT code projects the states on free atoms' orbitals, made orthogonal by Löwdin's method, and our own script averages over energy, so counts and shares are approximate.", "A shell's centre is the mean energy of the middle 80% of its filled states, over all its element's atoms, and its marks are the means around their 10% and 90% points. Its count includes its share of the bonds, so a formally empty shell has one too.", "Energies are from the Fermi level, and states are counted down to −12 eV, or −17 for B 2p. A shell may have gaps between its marks, so its centre is a mean and needn't be a level. Weight in a distant band can pull a mark far out, and the centre too.", "Densities of states are of both spins, and are converged to about 5%, except beside narrow peaks and in dips. Those at the Fermi level are averaged over about 0.1 eV, so beside a steep edge they take in its tail.", "The rest of the states lies in shells that aren't named, such as most elements' outer s, or in no orbital, as between the atoms. Most metals' empty p shells aren't projected on, so their neighbours' counts and shares take in part of that weight.", "The empty d shell of Ca is projected on for the shares, and not for the counts.", "The d shell of Ca is wide enough to take in part of the neighbours' states, so its weight at the Fermi level can be too high."], "structure": {"cell": {"a": 5.584, "b": 11.112, "c": 4.176}, "sites": [["Ca", "4g", 0.1911, 0.3642, 0], ["Ni", "2b", 0, 0, 0.5], ["B", "4h", 0.0251, 0.186, 0.5], ["B", "4h", 0.1275, 0.5417, 0.5], ["B", "4h", 0.1668, 0.6984, 0.5], ["B", "8i", 0.1961, 0.1125, 0.2022]], "relaxed_in": "r²SCAN", "starting_structure": "a calculated one from the Alexandria database"}, "values": {"filled_shells": {"Ni 3d": {"electrons_per_atom": 8.6, "centre_eV": -2.94, "lower_mark_eV": -4.8, "upper_mark_eV": -1.6}, "B 2p": {"electrons_per_atom": 2.6, "centre_eV": -4.53, "lower_mark_eV": -10.3, "upper_mark_eV": -1.3}}, "states_at_the_fermi_level_per_eV_per_atom": 0.063, "mean_states_per_eV_per_atom_in_ranges_from_the_fermi_level": {"−1.5 to 0 eV": 0.21, "−0.3 to 0 eV": 0.058, "0 to 0.3 eV": 0.053, "0 to 1.5 eV": 0.15}, "shares_at_the_fermi_level_percent": {"B 2p": 68, "Ni 3d": 17, "Ca 3d": 12, "the rest": 3}, "states_at_the_fermi_level_per_eV_per_atom_of_its_element": {"Ca 3d": 0.049, "Ni 3d": 0.14, "B 2p": 0.056}}, "ground_state": {"method": "r²SCAN", "program": "our DFT code", "energy_above_hull_meV_per_atom": 7, "magnetic_order": "none"}, "notes_on_the_results": {"notes": ["Within 1.5 eV of the Fermi level the density of states, per eV and atom and averaged over about 0.1 eV, is highest (0.43) at −1.35 eV. Within 1.5 eV of the Fermi level it is lowest (0.049) at −0.05 eV."]}, "run_times": {"this_property": ["Our DFT code, r²SCAN single point with density of states, 2 runs (26 atoms, 252 k-points, 1,152-point k-mesh for the density of states): 46 to 53 s each on 16 vCPUs (AMD EPYC).", "Of these, the runs added for the analysis of the shells (methods run: r²SCAN) used 12 vCPU-minutes.", "Of these, the runs added for the analysis of the Fermi level (methods run: r²SCAN) used 14 vCPU-minutes.", "A calculation may also rest on runs that weren't added for it."]}}